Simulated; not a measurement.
{"formula": "Ti4ZnSn", "space_group": "C2/m", "property": "relaxed structure and formation energy", "method": {"name": "r²SCAN", "program": "dft", "known_error": "On alloys and other crystals with few anions or none in our tests, it missed measured formation enthalpies by 0.05 eV per atom and volumes by 1.5% on average. Its competing phases and elements may have used any of our builds. Put on one zero, their energies agreed within 0.13 meV per atom in nine of ten, but about one magnetic run in fifty ended in another state."}, "notes": ["A learned potential took the relaxation's first steps, and DFT finished it. No distortion of lower symmetry was looked for, except any that an order of spins or orbitals brings, so the crystal may be unstable against one.", "The values with spin–orbit coupling rest on a further run, with no atom moved and the spins started along c. All the others leave it out.", "The hull is built from a list of measured and predicted phases of these elements, in the same method. Most of those were relaxed by a learned potential and then loosely by DFT, which in a few left the potential's cell as it was.", "In our tests the cohesive energies of 22 transition metals missed by 0.4 eV per atom on average, and a compound carries its elements' errors in proportion.", "The states at the Fermi level are averaged over about 0.1 eV.", "A label such as Ti1 counts that element's sites, in the structure's order.", "The formation energy is relative to ω-Ti (lower in r²SCAN than its usual form), hcp Zn and grey Sn.", "Our list of phases has no other structure of this formula, so none was compared.", "r²SCAN puts grey tin, the reference for Sn, about 0.1 eV per atom too far below white tin, the metal (against the real difference in Mehl et al., arXiv:2010.07168). So a metal's formation energy can be about 0.1 eV too high for each Sn atom, as our fit to measured intermetallics also finds, with a wide scatter. That changes its energy above the hull only where elemental Sn is a competing phase."], "caution": "Some of these results are doubtful; see the notes after them.", "values": {"formation_energy_eV_per_atom": -0.255, "energy_above_hull_meV_per_atom": 62, "cohesive_energy_eV_per_atom": 4.17, "band_gap_eV": 0.0, "states_at_fermi_level_per_eV_per_atom": 0.49, "unenhanced_sommerfeld_coefficient_mJ_per_K2_per_mol_of_atoms": 1.16, "density_g_per_cm3": 6.04, "volume_Å3_per_atom": 17.22, "magnetic_order": "antiferromagnetic", "kind_of_order_is_decided_in_this_method": false, "net_moment_μB_per_formula_unit": 0.0, "formation_energy_with_spin_orbit_eV_per_atom": -0.255, "band_gap_with_spin_orbit_eV": 0.0, "states_at_fermi_level_with_spin_orbit_per_eV_per_atom": 0.49, "dimensions_of_bonding": 3, "is_polar": false, "nearest_neighbours_Å": {"Ti–Zn": 2.75, "Ti–Ti": 2.76, "Ti–Sn": 2.88}, "neighbours": {"Ti1": "7 Ti at 2.80 to 3.31 Å, 2 Zn at 2.81 Å and 3 Sn (2 at 2.90 and 1 at 3.10 Å)", "Ti2": "3 Zn (2 at 2.75 and 1 at 3.18 Å), 7 Ti at 2.76 to 3.31 Å and 2 Sn at 2.88 Å", "Zn": "10 Ti (4 at 2.75, 4 at 2.81 and 2 at 3.18 Å) and 2 Sn at 3.11 Å", "Sn": "10 Ti (4 at 2.88, 4 at 2.90 and 2 at 3.10 Å) and 2 Zn at 3.11 Å"}, "shortest_distances_of_other_pairs_Å": {"Zn–Zn": 3.51, "Sn–Sn": 3.51}, "lowest_mixture_of_other_formulas": [{"formula": "Ti3Sn", "space_group": "Pm-3n", "share_of_atoms": 0.667, "formation_energy_eV_per_atom": -0.344, "structure_is_by_analogy": true}, {"formula": "TiZn", "space_group": "P4/mmm", "share_of_atoms": 0.333, "formation_energy_eV_per_atom": -0.263, "structure_is_by_analogy": true}], "energy_above_that_mixture_meV_per_atom": 62}, "structure": {"cell": {"a": 9.932, "b": 3.508, "c": 6.224, "beta": 107.67}, "sites": [["Ti", "4i", 0.3278, 0, 0.6795], ["Ti", "4i", 0.3359, 0, 0.1523], ["Zn", "2a", 0, 0, 0], ["Sn", "2c", 0, 0, 0.5]], "relaxed_in": "r²SCAN", "before_relaxation": {"source": "a calculated one from the Alexandria database", "space_group": "C2/m", "cell": {"a": 9.958, "b": 3.534, "c": 6.231, "beta": 107.89}, "sites": [["Ti", "4i", 0.3276, 0, 0.6787], ["Ti", "4i", 0.3358, 0, 0.1508], ["Zn", "2a", 0, 0, 0], ["Sn", "2c", 0, 0, 0.5]]}}, "notes_on_the_results": {"notes": ["The magnetic order is undecided, since the lowest states are too close to rank with confidence. Only some starts reach its moments, and DFT often gives such a metal moments that the real one lacks, so this one's may not be real."]}, "run_times": {"relaxation_and_ground_state": ["The learned potential PET-MAD, first guess at the structure, which DFT may not use (6 atoms): 16 s on 4 vCPUs (AMD EPYC).", "r²SCAN single point, 7 runs (6 atoms): from 10 s (300 k-points, light settings) to 59 s (360 k-points, spin-polarised, light settings) on 4 vCPUs (Intel Xeon), summing to 4.0 min.", "r²SCAN single point, 12 runs (spin-polarised): from 5 s to 29 s (both of those: 12 atoms, 150 k-points, light settings) on 16 vCPUs, summing to 2.7 min.", "r²SCAN relaxation, 2 runs (6 atoms, 392 k-points, spin-polarised): 14 s (6 steps) and 42 s (7 steps) on 16 vCPUs.", "r²SCAN single point with band energies (6 atoms, 972 k-points, bands at 593 k-points, spin-polarised): 23 s on 16 vCPUs (AMD EPYC).", "r²SCAN single point with density of states (6 atoms, 192 k-points, 1,536-point k-mesh for the density of states, spin-polarised): 13 s on 16 vCPUs (AMD EPYC).", "r²SCAN+SOC single point with density of states (6 atoms, 192 k-points, 1,536-point k-mesh for the density of states): 43 s on 16 vCPUs (AMD EPYC).", "Together these used 96 vCPU-minutes."]}}